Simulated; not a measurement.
{"formula": "NaNd2RuO6", "space_group": "P2_1/c", "property": "dielectric response", "method": {"name": "r²SCAN finite displacements for the vibrations and the Born charges, by forces and Berry phases, and HSE06 perturbation theory for the electronic permittivity, at 0 K, in its magnetic order", "program": "our DFT code", "known_error": "In our tests of this method on magnetic insulators in which HSE06 gave a value, most of them with a U, the electronic permittivity was typically 5% from the measured one (12 crystals, whose mean errors reached 10%), and the static one typically 7% (15, many measured at room temperature, whose mean errors reached 21%), but no tested crystal had 4f in the core or had a moment on a 4d or 5d metal."}, "notes": ["The indices and the reflectance, at normal incidence, hold well below the gap and above the vibrations, and the polarisability is by Clausius and Mossotti's relation. A single permittivity is a mean over directions, and the single index and the reflectance follow from the mean electronic permittivity. The principal indices are listed lowest first, and the birefringence is their spread.", "Tensors have x along a and y in the plane of a and b, and a Born tensor is that of the atom at its site's listed position, with a row for each direction of the field. An element's sites are numbered in the structure's order.", "The listed frequencies are harmonic, at Γ and transverse, with each degenerate set given once. Stability away from Γ wasn't calculated.", "The remaining notes are on the crystal's structure and ground state.", "Nd is calculated as trivalent, with its 4f electrons held in the core, so their moment and levels are left out. Its PAW file is pslibrary's, regenerated with an added f projector that was set by agreement with VASP.", "r²SCAN can choose the wrong magnetic order, or give one to a crystal that really has none."], "caution": "Some of these results are doubtful; see the notes after them.", "values": {"static_permittivity": 17.4, "electronic_permittivity": 4.69, "ionic_permittivity": 12.7, "refractive_index": 2.17, "principal_refractive_indices": [2.123, 2.183, 2.19], "birefringence": 0.067, "reflectance_below_the_gap": 0.136, "electronic_polarisability_Å3_per_formula_unit": 17.0, "static_permittivity_tensor": [[19.1, 0, -0.6], [0, 15.9, 0], [-0.6, 0, 17.2]], "electronic_permittivity_tensor": [[4.73, 0, 0.12], [0, 4.76, 0], [0.12, 0, 4.57]], "born_charges_e": [{"site": "Na", "mean": 1.25, "tensor": [[1.2, 0.14, -0.16], [-0.11, 1.32, 0.04], [0.15, 0.06, 1.22]]}, {"site": "Nd", "mean": 4.06, "tensor": [[4.22, 0.22, 0.38], [0.27, 4.21, 0.24], [-0.16, 0.73, 3.74]]}, {"site": "Ru", "mean": 5.36, "tensor": [[5.54, 0.14, -0.32], [0.73, 5.25, -0.2], [0.58, 0.21, 5.29]]}, {"site": "O1", "mean": -2.41, "tensor": [[-3.1, 0.3, -0.38], [0.29, -2.0, 0.29], [-0.48, 0.13, -2.12]]}, {"site": "O2", "mean": -2.49, "tensor": [[-1.98, -0.45, -0.58], [-0.41, -3.44, -0.85], [-0.52, -0.82, -2.05]]}, {"site": "O3", "mean": -2.46, "tensor": [[-2.51, 0.36, 0.82], [0.38, -2.06, 0.52], [0.79, 0.48, -2.83]]}], "infrared_active_frequencies_cm-1": [75, 99, 112, 148, 157, 165, 168, 170, 190, 235, 253, 254, 264, 280, 289, 299, 301, 328, 337, 338, 353, 377, 385, 399, 436, 444, 490, 522, 526, 551, 564, 569, 618], "permittivity_that_each_adds": [0.02, 0.05, 0.03, 2.65, 0.0, 0.48, 1.91, 0.27, 0.94, 0.47, 0.12, 0.16, 0.41, 0.08, 0.43, 0.03, 0.15, 0.03, 0.09, 0.36, 0.12, 0.29, 0.55, 1.1, 0.42, 0.16, 0.03, 0.1, 0.44, 0.54, 0.04, 0.29, 0.01], "other_optical_frequencies_cm-1": [98, 100, 126, 127, 127, 160, 218, 231, 253, 268, 289, 296, 378, 393, 416, 438, 445, 488, 523, 550, 557, 590, 676, 681], "highest_polar_longitudinal_frequency_cm-1": 694}, "structure": {"cell": {"a": 5.501, "b": 5.923, "c": 9.564, "beta": 124.15}, "sites": [["Na", "2a", 0, 0, 0], ["Nd", "4e", 0.2266, 0.0725, 0.7472], ["Ru", "2d", 0.5, 0, 0.5], ["O", "4e", 0.1579, 0.1733, 0.4493], ["O", "4e", 0.2689, 0.7193, 0.4342], ["O", "4e", 0.3844, 0.0463, 0.2686]], "relaxed_in": "r²SCAN", "starting_structure": "a measured one from the Crystallography Open Database"}, "ground_state": {"method": "r²SCAN", "program": "our DFT code", "energy_above_hull_meV_per_atom": 0, "magnetic_order_without_4f_moments": "antiferromagnetic"}, "notes_on_the_results": {"notes": ["Perturbation theory here doesn't take r²SCAN with spin, so the electronic permittivity is HSE06's, on the same structure. The field's k-mesh was a little too coarse. So HSE06's response is corrected by half of the change that PBEsol+U shows from that mesh to a converged one, since HSE06's electronic permittivity changed by about that share in our tests. Uncorrected, the mean electronic permittivity is 4.67.", "Of the 12.7 that the ions add to the mean permittivity, 2.65 comes from the vibration at 148 cm⁻¹ (kinetic energy 38% Nd, 37% O and 20% Ru), 1.91 from that at 168 cm⁻¹ (39% Nd, 27% O and 26% Ru) and 1.10 from that at 399 cm⁻¹ (77% O and 18% Ru). The polar vibrations' mean frequency, weighted by what each adds and taken over inverse squares, is 207 cm⁻¹.", "The lowest optical vibration's kinetic energy is 68% Nd, 17% Ru and 14% O, and the highest one's 100% O.", "Where the gap without exact exchange is narrow or closed, as it is here, HSE06's electronic permittivity can be far off.", "The structure's symmetry forbids piezoelectricity.", "For comparison, the crystal was relaxed again and calculated wholly in PBEsol, with a U of 3.5 eV on Ru. Its volume there is 1.2% smaller. Its gap on the k-mesh is then 1.59 eV. That gives a mean electronic permittivity of 5.61 and a static one of 18.4, with the lowest vibration at 73 cm⁻¹. That relaxation, and any run in PBEsol with phonons or Berry phases, count in this record's times, but not in its values.", "The remaining notes are on the crystal's structure and ground state.", "Without a U, the gap in r²SCAN of a compound with moments on an open d shell can be several times too narrow.", "The ground state leaves out spin–orbit coupling, which is strong on Ru, and can change or remove the moments, and with them the order and any gap."]}, "run_times": {"this_property": ["Our DFT code, r²SCAN finite-difference Γ-point phonons with their ground state (20 atoms, 60 k-points, spin-polarised): 55 min on 16 vCPUs (Intel Xeon).", "Our DFT code, r²SCAN single point with Berry-phase polarisation, 31 runs (20 atoms, 120 k-points, spin-polarised): 11 s to 2.2 min each on 16 vCPUs, summing to 19 min.", "Our DFT code, HSE06 single point (20 atoms, 24 k-points, spin-polarised): 3.8 min on 16 vCPUs (Intel Xeon).", "Our DFT code, HSE06 DFPT permittivity and Born charges with their ground state (20 atoms, 24 k-points, spin-polarised): 20 min on 32 vCPUs (Intel Xeon).", "Our DFT code, PBEsol+U single point (20 atoms, 36 k-points, spin-polarised): 33 s on 4 vCPUs (AMD EPYC).", "Our DFT code, PBEsol+U single point, 2 runs (20 atoms, spin-polarised): 35 s (160 k-points) and 36 s (150 k-points) on 16 vCPUs.", "Our DFT code, PBEsol+U single point with band energies, 4 runs (20 atoms, spin-polarised): from 17 s (150 k-points, bands at 38 k-points) to 71 s (150 k-points, bands at 147 k-points) on 16 vCPUs, summing to 3.0 min.", "Our DFT code, PBEsol+U DFPT permittivity and Born charges with their ground state, 2 runs (20 atoms, spin-polarised): 1.8 min (24 k-points) and 4.4 min (60 k-points, 144-point k-mesh for the field's response in a reduced basis) on 16 vCPUs (Intel Xeon).", "Our DFT code, PBEsol+U relaxation (20 atoms, 36 k-points, spin-polarised, 6 steps): 44 s on 16 vCPUs (AMD EPYC).", "Our DFT code, PBEsol+U DFPT Γ-point phonons, permittivity and Born charges with their ground state (20 atoms, 60 k-points, 144-point k-mesh for the field's response in a reduced basis, spin-polarised): 44 min on 16 vCPUs (Intel Xeon).", "Together these used 46 vCPU-hours."]}}